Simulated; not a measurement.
{"formula": "BaPbTeO6", "space_group": "P312", "property": "spin–orbit splittings at the band edges", "method": {"name": "r²SCAN with spin–orbit coupling", "program": "dft", "known_error": "In our tests on 11 semiconductors with no atom heavier than tellurium, r²SCAN's split-off energies were typically 5% under the measured ones (in Carrier and Wei, arXiv:cond-mat/0403409), while its gaps are usually too narrow, and its spin splittings have had only one test against measurement (Sakano et al., arXiv:1205.3005)."}, "notes": ["The bands, and so the gap, were made self-consistent with spin–orbit coupling, with no atom moved.", "Coordinates of k are in the reciprocal axes of the conventional cell.", "The remaining notes are on the crystal's structure and ground state.", "The gap in r²SCAN is typically 20 to 30% too narrow, by our tests."], "structure": {"cell": {"a": 5.497, "c": 5.728}, "sites": [["Ba", "1a", 0, 0, 0], ["Pb", "1d", "1/3", "2/3", 0.5], ["Te", "1f", "2/3", "1/3", 0.5], ["O", "6l", 0.3952, 0.0318, 0.6971]], "relaxed_in": "r²SCAN", "starting_structure": "a calculated one, made by putting other elements into a structure from the Materials Project or the Crystallography Open Database and relaxing it with the learned potential PET-OMat"}, "values": {"r²SCAN_gap_without_the_coupling_eV": 2.37, "r²SCAN_gap_with_the_coupling_eV": 2.38, "valence_top_at": "near k = (0.67, −0.33, 0.25)", "conduction_bottom_at": "Γ", "valence_spin_splitting_meV": 6, "conduction_spin_splitting_meV": 0, "conduction_spin_splitting_coefficient_α_eV_Å": "under 0.05"}, "ground_state": {"method": "r²SCAN", "program": "dft", "energy_above_hull_meV_per_atom": 0, "magnetic_order": "none"}, "notes_on_the_results": {"notes": ["Without the coupling, neither edge is a threefold level that lies clear of the other bands, so no split-off energy is given.", "Spins at the valence edge: the band's two branches lie 5.8 meV apart. The edge is a valley away from the k-points at which time reversal makes them meet, so it has no linear coefficient.", "Spins at the conduction edge: the band's two branches lie within 1 meV of each other. Near Γ they have no splitting that is linear in k, or one with a coefficient under 0.05 eV Å. The fit gives about 0.008, which is too small to be resolved here."]}, "run_times": {"this_property": ["r²SCAN+SOC single point with band energies (9 atoms, 81 k-points, with a search for the band edges over many further k-points): 26 s on 16 vCPUs (Intel Xeon)."]}}